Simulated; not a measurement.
{"material": "amorphous SiO₂/largely crystalline HfO₂ with an oxide layer of Ba", "family": "dipole layers between amorphous silica and largely crystalline hafnia", "design": {"dopant": "Ba", "codopant": null, "share": 50}, "added_cations_1e14_per_cm2": {"Ba": 7.26}, "method": "Learned potentials made this structure. NEP89 quenched the two films, and PET-MAD relaxed them, and then, with every mass set to 25 u, melted the middle of the stack at 5000 K, held it at 3200 K for 4.5 ps, cooled it to 1400 K in 9 ps and then to 100 K, and relaxed it. r²SCAN at 500 eV (PAW, Γ point, dipole correction) then relaxed it for up to 12 steps, towards 0.12 eV/Å. Atoms tagged 0 stayed where the potentials put them, and those tagged 2 moved as one body. The undoped stacks' and crystalline oxides' values were calculated beforehand in the DFT code, with the same PAW files. A threshold shift is the vacuum step of a blank, which is the same stack with a layer of HfO₂, less this stack's.", "check_against_measurements": "This method missed its check: for six elements, differences between mean shifts were 0.32 V off, where 0.25 was allowed and predicting no change gives 0.44. That supports a large change's direction, and not its size. The other quantities are unchecked. No measured shift was compared for Ba.", "limits": "There is no silicon channel, gate metal or fixed charge, and the layer was put at the interface by hand. The potentials have no explicit long-range electrostatics. PET-MAD's energies favour large dipoles more than r²SCAN's do, so it probably exaggerates differences between layers. The slab's free faces can set its gap. The melt's height is fixed by an assumed volume for each oxide, which the added thickness mostly repeats.", "note": "This is one small glass. Its step scatters from glass to glass by 0.6 to 1.2 V, depending on the layer, so only the mean of many is a prediction. A state's shares are as the DFT code divides it among the atoms, and another division would give other shares.", "zero_of_the_shifts": "The blank only adds HfO₂ to HfO₂, which should shift nothing, yet its vacuum step lies 0.26 ± 0.05 V from that of the stack with no layer, for an unknown cause. So the zero of these shifts is unsure by about that much, and those from the blank were mostly more negative than the measured ones.", "threshold_shift_of_all_cells_V": {"mean": -1.329, "standard_error": 0.079, "cells": 126, "mean_from_the_stack_with_no_layer": -1.066}, "r2SCAN": {"vacuum_step_hafnia_less_silica_eV": 0.081, "slab_gap_eV": 3.767, "highest_filled_state_shares": {"Si": 0.0, "O": 0.95, "Hf": 0.04, "Ba": 0.0}, "lowest_empty_state_shares": {"Si": 0.04, "O": 0.6, "Hf": 0.17, "Ba": 0.19}, "threshold_shift_V": -1.686, "largest_force_left_eV_per_angstrom": 0.094, "dopants": {"Ba": {"effective_coordination_number": 5.92, "oxygen_bond_angstrom": 2.727, "share_of_its_oxygens_on_Si": 0.56, "share_of_its_oxygens_on_Hf": 0.7}}, "Si_O_Si_bridges": 39, "oxygens_on_one_Si": 18, "O_O_bonds": 0}, "structure_from_the_learned_potentials": {"cell_angstrom": [10.5, 10.5, 30.0], "elements": "Si Si O O Si O O Si O Si Si Si O O O O Si Si O O O O Si O O O O O Si O Si O O O O O Si O Si O Si O O O O O O O O O Si O Si Si Si Si O Si O O O O O Si Si O O O O O O Si O Hf O Hf O O O O O O O O O Hf O Hf Hf O O O O O O Hf Hf O Hf Hf O O O O O O Hf Hf O Hf Hf Hf O O Hf O Hf O O Hf O Hf O O Hf Hf O Hf O O O O O O Hf O O O O Hf O Hf O O Ba Ba O O O Ba O Ba O Ba Ba O O O Ba Ba", "tags": "0110000100011010001011010101101001010110101110000001011100011110110101012221211111212112122112121111211222211121222122222222121122211122112211111111111111111111", "positions_angstrom": [[4.136, 7.156, 6.516], [6.354, 7.125, 15.526], [8.935, 1.754, 17.06], [8.192, 3.64, 8.834], [0.783, 10.255, 6.168], [3.46, 0.611, 9.2], [5.888, 6.121, 8.734], [2.037, 5.93, 11.362], [10.328, 5.417, 8.112], [1.398, 2.364, 6.661], [1.23, 7.497, 6.087], [3.99, 7.816, 12.281], [6.358, 5.538, 15.142], [1.045, 3.868, 6.237], [5.072, 3.098, 10.894], [9.166, 0.664, 9.033], [3.33, 0.616, 7.592], [4.938, 7.411, 9.131], [3.978, 9.275, 12.992], [4.761, 0.127, 7.053], [7.584, 10.393, 15.876], [9.11, 4.444, 13.305], [5.347, 4.935, 7.712], [3.088, 0.998, 11.95], [4.253, 4.158, 8.621], [4.576, 6.64, 13.176], [7.31, 9.97, 7.268], [3.388, 5.119, 10.997], [8.842, 6.82, 11.017], [4.71, 5.647, 6.396], [8.722, 3.632, 10.371], [0.608, 2.029, 8.042], [0.932, 1.259, 5.532], [1.045, 0.661, 10.301], [3.703, 7.352, 8.074], [2.522, 2.841, 10.096], [5.804, 9.42, 7.337], [6.527, 2.33, 16.359], [10.31, 5.25, 16.219], [8.168, 1.87, 6.887], [10.482, 1.563, 9.445], [9.794, 10.191, 6.764], [4.818, 7.618, 15.726], [7.416, 7.336, 11.346], [1.305, 6.277, 9.992], [0.265, 6.257, 5.643], [1.03, 7.616, 7.716], [5.348, 8.243, 6.269], [2.071, 10.156, 7.186], [5.714, 8.797, 8.84], [7.937, 3.423, 7.26], [7.777, 2.822, 11.359], [8.584, 0.428, 7.511], [2.578, 1.269, 10.463], [3.861, 3.783, 10.16], [10.268, 5.491, 13.208], [6.418, 3.913, 7.084], [10.377, 4.962, 6.55], [2.784, 7.264, 5.659], [4.508, 7.651, 10.688], [9.883, 6.902, 12.36], [8.872, 5.208, 10.7], [6.734, 0.584, 18.304], [0.256, 6.779, 8.881], [7.452, 1.108, 16.981], [2.361, 7.378, 12.092], [2.973, 2.084, 6.963], [9.595, 7.541, 9.716], [0.846, 8.879, 5.316], [1.189, 5.059, 12.45], [8.918, 4.305, 6.305], [8.238, 9.346, 14.788], [3.617, 0.233, 24.62], [10.236, 7.23, 23.156], [6.103, 1.981, 22.856], [7.624, 4.5, 20.84], [6.1, 5.48, 22.863], [7.227, 5.525, 19.254], [4.346, 0.299, 15.797], [6.935, 6.997, 17.059], [0.406, 1.918, 19.08], [10.303, 9.014, 18.71], [0.851, 8.979, 22.864], [2.499, 2.018, 17.457], [0.849, 5.482, 22.869], [6.935, 5.005, 17.157], [0.671, 3.864, 16.405], [2.324, 1.982, 24.248], [6.154, 1.605, 20.06], [8.865, 3.73, 24.625], [8.826, 1.986, 22.66], [2.437, 3.675, 20.139], [10.333, 0.173, 21.099], [3.579, 1.988, 22.664], [7.779, 0.58, 20.655], [10.236, 3.731, 23.153], [0.438, 1.909, 17.085], [0.242, 6.462, 17.217], [0.339, 8.644, 16.857], [9.332, 1.807, 20.482], [6.101, 8.98, 22.861], [9.549, 8.554, 15.363], [8.743, 10.149, 13.493], [3.577, 8.979, 22.667], [3.614, 3.73, 24.622], [8.823, 5.48, 22.668], [2.322, 5.48, 24.253], [2.573, 1.878, 19.51], [8.775, 4.79, 16.473], [0.758, 8.982, 20.442], [2.322, 8.979, 24.251], [3.985, 9.07, 16.702], [8.865, 0.233, 24.615], [8.864, 7.231, 24.626], [7.572, 8.979, 24.249], [10.142, 7.408, 21.042], [10.24, 0.231, 23.148], [6.424, 3.729, 24.674], [3.574, 5.48, 22.666], [7.573, 1.982, 24.245], [3.614, 7.23, 24.621], [4.989, 0.231, 23.15], [6.426, 0.233, 24.674], [1.174, 3.729, 24.68], [3.908, 8.977, 20.444], [7.571, 5.479, 24.251], [2.227, 8.329, 16.357], [4.454, 2.369, 16.714], [1.176, 0.232, 24.674], [1.174, 7.233, 24.684], [6.423, 7.231, 24.677], [4.526, 2.01, 18.876], [5.063, 0.141, 20.983], [7.787, 2.908, 19.594], [4.986, 3.73, 23.149], [8.826, 8.977, 22.666], [5.808, 3.623, 21.018], [4.528, 8.918, 18.546], [0.852, 1.982, 22.861], [4.986, 7.228, 23.15], [2.319, 7.718, 20.121], [4.188, 0.828, 13.733], [5.121, 7.453, 21.019], [0.647, 0.111, 16.305], [7.582, 8.603, 20.253], [6.396, 5.146, 12.288], [5.924, 1.133, 13.181], [4.929, 4.323, 17.206], [9.648, 3.784, 21.039], [8.154, 2.219, 13.964], [10.152, 2.846, 10.34], [0.672, 5.467, 19.717], [3.855, 2.629, 14.797], [4.271, 5.382, 19.764], [3.292, 5.412, 15.007], [2.366, 10.411, 20.16], [0.267, 5.873, 14.732], [7.123, 8.168, 14.567], [0.59, 9.272, 13.015], [6.264, 0.832, 10.729]]}, "structure_after_r2SCAN": {"cell_angstrom": [10.5, 10.5, 30.0], "elements": "Si Si O O Si O O Si O Si Si Si O O O O Si Si O O O O Si O O O O O Si O Si O O O O O Si O Si O Si O O O O O O O O O Si O Si Si Si Si O Si O O O O O Si Si O O O O O O Si O Hf O Hf O O O O O O O O O Hf O Hf Hf O O O O O O Hf Hf O Hf Hf O O O O O O Hf Hf O Hf Hf Hf O O Hf O Hf O O Hf O Hf O O Hf Hf O Hf O O O O O O Hf O O O O Hf O Hf O O Ba Ba O O O Ba O Ba O Ba Ba O O O Ba Ba", "tags": "0110000100011010001011010101101001010110101110000001011100011110110101012221211111212112122112121111211222211121222122222222121122211122112211111111111111111111", "positions_angstrom": [[4.136, 7.156, 6.516], [6.664, 6.787, 15.345], [9.259, 1.181, 16.685], [8.192, 3.64, 8.834], [0.783, 10.255, 6.168], [3.46, 0.611, 9.2], [5.888, 6.121, 8.734], [2.055, 5.84, 11.282], [10.328, 5.417, 8.112], [1.398, 2.364, 6.661], [1.23, 7.497, 6.087], [4.012, 7.675, 12.274], [6.524, 5.206, 14.934], [1.045, 3.868, 6.237], [5.056, 2.98, 10.843], [9.166, 0.664, 9.033], [3.33, 0.616, 7.592], [4.938, 7.411, 9.131], [3.947, 9.113, 13.015], [4.761, 0.127, 7.053], [7.65, 10.064, 15.5], [9.108, 4.316, 13.123], [5.347, 4.935, 7.712], [3.056, 0.868, 11.932], [4.253, 4.158, 8.621], [4.645, 6.494, 13.107], [7.31, 9.97, 7.268], [3.432, 5.065, 10.948], [8.856, 6.798, 10.999], [4.71, 5.647, 6.396], [8.755, 3.617, 10.356], [0.608, 2.029, 8.042], [0.932, 1.259, 5.532], [1.044, 0.62, 10.271], [3.703, 7.352, 8.074], [2.507, 2.801, 10.106], [5.804, 9.42, 7.337], [6.83, 2.042, 16.202], [10.488, 4.775, 15.97], [8.168, 1.87, 6.887], [10.493, 1.546, 9.44], [9.794, 10.191, 6.764], [5.17, 7.35, 15.59], [7.402, 7.266, 11.261], [1.384, 6.306, 9.917], [0.265, 6.257, 5.643], [1.03, 7.616, 7.716], [5.348, 8.243, 6.269], [2.071, 10.156, 7.186], [5.714, 8.797, 8.84], [7.937, 3.423, 7.26], [7.778, 2.771, 11.275], [8.584, 0.428, 7.511], [2.574, 1.227, 10.462], [3.863, 3.717, 10.137], [10.288, 5.341, 13.044], [6.418, 3.913, 7.084], [10.377, 4.962, 6.55], [2.784, 7.264, 5.659], [4.488, 7.633, 10.67], [9.905, 6.815, 12.322], [8.921, 5.196, 10.621], [6.986, 0.125, 17.969], [0.256, 6.779, 8.881], [7.706, 0.706, 16.679], [2.392, 7.218, 12.112], [2.973, 2.084, 6.963], [9.617, 7.548, 9.717], [0.846, 8.879, 5.316], [1.138, 4.887, 12.203], [8.918, 4.305, 6.305], [8.418, 9.039, 14.477], [3.984, -0.396, 24.242], [10.604, 6.601, 22.779], [6.47, 1.352, 22.478], [7.965, 3.908, 20.502], [6.468, 4.851, 22.486], [7.57, 4.978, 18.946], [4.575, 0.037, 15.593], [7.337, 6.581, 16.82], [0.709, 1.309, 18.727], [10.661, 8.537, 18.348], [1.219, 8.35, 22.486], [2.773, 1.636, 17.226], [1.217, 4.852, 22.492], [7.169, 4.564, 16.902], [0.895, 3.416, 16.126], [2.691, 1.352, 23.87], [6.457, 1.035, 19.767], [9.233, 3.1, 24.247], [9.194, 1.357, 22.283], [2.655, 3.051, 19.972], [10.654, -0.442, 20.729], [3.947, 1.359, 22.286], [8.088, -0.028, 20.281], [10.604, 3.102, 22.776], [0.77, 1.402, 16.745], [0.376, 5.978, 17.0], [0.605, 8.098, 16.521], [9.64, 1.185, 20.128], [6.469, 8.351, 22.483], [9.748, 8.323, 15.116], [8.926, 9.898, 13.22], [3.945, 8.35, 22.29], [3.982, 3.101, 24.245], [9.191, 4.851, 22.29], [2.69, 4.85, 23.875], [2.834, 1.303, 19.273], [8.97, 4.244, 16.141], [1.099, 8.378, 20.091], [2.69, 8.35, 23.874], [4.123, 8.746, 16.37], [9.233, -0.396, 24.237], [9.231, 6.601, 24.249], [7.939, 8.35, 23.871], [10.481, 6.796, 20.65], [10.607, -0.398, 22.77], [6.792, 3.1, 24.296], [3.942, 4.851, 22.289], [7.941, 1.352, 23.867], [3.982, 6.601, 24.244], [5.357, -0.398, 22.772], [6.794, -0.397, 24.296], [1.542, 3.1, 24.302], [4.227, 8.386, 20.092], [7.939, 4.85, 23.874], [2.484, 7.69, 16.023], [4.707, 2.011, 16.553], [1.544, -0.398, 24.297], [1.541, 6.604, 24.306], [6.791, 6.602, 24.299], [4.787, 1.532, 18.643], [5.408, -0.481, 20.627], [8.097, 2.327, 19.267], [5.353, 3.101, 22.771], [9.193, 8.348, 22.288], [6.138, 3.033, 20.68], [4.712, 8.547, 18.163], [1.219, 1.353, 22.483], [5.354, 6.599, 22.773], [2.656, 7.104, 19.759], [4.316, 0.666, 13.612], [5.466, 6.864, 20.617], [1.149, -0.373, 15.93], [7.926, 7.989, 19.86], [6.436, 5.02, 12.188], [6.037, 0.904, 12.967], [5.154, 3.971, 17.026], [9.981, 3.166, 20.669], [8.274, 2.017, 13.792], [10.176, 2.823, 10.341], [0.96, 4.848, 19.39], [4.06, 2.418, 14.666], [4.504, 4.767, 19.56], [3.502, 5.18, 14.976], [2.679, 9.819, 19.889], [0.406, 5.542, 14.552], [7.405, 7.763, 14.291], [0.856, 9.239, 12.957], [6.346, 0.789, 10.543]]}, "run_times": ["melt and quench of 2 cells with the learned potential PET-MAD, 64 runs (160 atoms): 2,282 to 7,462 s each on 4 vCPUs (AMD EPYC, Intel Xeon).", "r²SCAN relaxation, 126 runs (160 atoms): 100 to 864 s each on 16 vCPUs (AMD EPYC, Intel Xeon).", "HSE06 single point, 4 runs (160 atoms): 441 to 710 s each on 16 vCPUs (AMD EPYC, Intel Xeon)."]}